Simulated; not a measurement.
{"formula": "ScAlV2O6", "space_group": "P1", "property": "orbital make-up of the electronic states", "method": {"name": "r²SCAN+U (U = 1 eV on V), with Löwdin's projections of the states", "program": "our DFT code", "known_error": "In our tests on eleven compounds of Cr to Ni, VASP's U, which acts on other orbitals than our DFT code's, gave the d states 1 to 9 points more of the valence edge, in one made the lowest empty state another band's, and moved the d states' centre up by up to 0.4 eV and the anion's p down by up to 0.6 in the five where those were compared, while another choice of orbitals often changes a share by 10 to 60% of itself."}, "notes": ["Our DFT code projects the states on free atoms' orbitals, made orthogonal by Löwdin's method, and our own script averages over energy, so counts and shares are approximate.", "A shell's centre is the mean energy of the middle 80% of its filled states, over all its element's atoms, and its marks are the means around their 10% and 90% points. Its count includes its share of the bonds, so a formally empty shell has one too.", "What a shell has below the lowest energy that is counted, as in the 2s bands of N, O and F, is left out, so its count can be short.", "Energies are from the valence-band top, and states are counted down to −12 eV. A shell may have gaps between its marks, so its centre is a mean and needn't be a level. Weight in a distant band can pull a mark far out, and the centre too.", "The U lowers the filled states of the shell that it acts on and raises the empty ones, so these figures depend on its size.", "The shares of the highest filled and the lowest empty state are means over any states that are degenerate with them. Those within 0.3 eV can differ, since a flatter band nearby can outweigh that state.", "The rest of the states lies in shells that aren't named, such as most elements' outer s, or in no orbital, as between the atoms. Most metals' empty p shells aren't projected on, so their neighbours' counts and shares take in part of that weight.", "The d shell of Sc is wide enough to take in part of the neighbours' states, so its weight in the filled states can be too high.", "The remaining notes are on the crystal's structure and ground state.", "In our tests on oxides, the gap in r²SCAN with a U missed measured ones by 0.5 eV on average, and was about as often too wide as too narrow.", "r²SCAN+U can choose the wrong magnetic order, or give one to a crystal that really has none.", "With a U, an order of the d orbitals can distort a crystal far more than it really does."], "caution": "The crystal's structure or ground state is in some doubt; see the notes after the results.", "structure": {"cell": {"a": 5.037, "b": 5.049, "c": 5.399, "alpha": 63.01, "beta": 62.3, "gamma": 60.69}, "sites": [["Sc", "1a", 0, 0, 0], ["Al", "1a", 0.5159, 0.5048, 0.4778], ["V", "1a", 0.2099, 0.1982, 0.3827], ["V", "1a", 0.718, 0.703, 0.8681], ["O", "1a", 0.1291, 0.4219, 0.6693], ["O", "1a", 0.3244, 0.9002, 0.1849], ["O", "1a", 0.4289, 0.7839, 0.6702], ["O", "1a", 0.5937, 0.3142, 0.1909], ["O", "1a", 0.7968, 0.1314, 0.6624], ["O", "1a", 0.8997, 0.5985, 0.1836]], "relaxed_in": "r²SCAN+U (U = 1 eV on V)", "starting_structure": "a calculated one from the Alexandria database"}, "values": {"filled_shells": {"Sc 3d": {"electrons_per_atom": 1.2, "centre_eV": -4.77, "lower_mark_eV": -6.6, "upper_mark_eV": -2.6}, "Al 3p": {"electrons_per_atom": 0.6, "centre_eV": -5.8, "lower_mark_eV": -6.6, "upper_mark_eV": -3.8}, "V 3d": {"electrons_per_atom": 3.1, "centre_eV": -2.47, "lower_mark_eV": -6.1, "upper_mark_eV": -0.2}, "O 2p": {"electrons_per_atom": 5.0, "centre_eV": -4.43, "lower_mark_eV": -6.5, "upper_mark_eV": -2.8}}, "shares_within_0.3_eV_of_the_valence_band_top_percent": {"V 3d": 76, "O 2p": 20, "Sc 3d": 1, "the rest": 2}, "shares_within_0.3_eV_of_the_conduction_band_bottom_percent": {"V 3d": 84, "O 2p": 10, "Sc 3d": 3, "the rest": 2}, "shares_of_the_highest_filled_state_percent": {"V 3d": 73, "O 2p": 23, "Sc 3d": 1, "Al 3p": 1, "the rest": 1}, "shares_of_the_lowest_empty_state_percent": {"V 3d": 83, "O 2p": 11, "Sc 3d": 5, "the rest": 2}, "other_spins_edge_below_the_valence_band_top_eV": 2.41, "other_spins_edge_above_the_conduction_band_bottom_eV": 0.95, "top_and_bottom_have_opposite_spins": false}, "ground_state": {"method": "r²SCAN+U", "program": "our DFT code", "energy_above_hull_meV_per_atom": 51, "magnetic_order": "ferromagnetic"}, "notes_on_the_results": {"notes": ["The remaining notes are on the crystal's structure and ground state.", "The crystal's relaxation began in space group R3 with 10 atoms in the primitive cell, and didn't keep that symmetry.", "The electrons with a U may settle in several states, and this is the lowest that a search found in this cell."]}, "run_times": {"this_property": ["Our DFT code, r²SCAN+U single point with density of states (20 atoms, 108 k-points, 1,092-point k-mesh for the density of states, spin-polarised): 6.6 min on 16 vCPUs (AMD EPYC)."]}}